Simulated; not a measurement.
{"formula": "Y4NiRu3", "space_group": "I4/mmm", "property": "relaxed structure and formation energy", "method": {"name": "r²SCAN", "program": "dft", "known_error": "On magnetic metals in our tests, it missed measured formation enthalpies by 0.08 eV per atom and volumes by 2% on average. Its competing phases and elements may have used any of our builds. Put on one zero, their energies agreed within 0.13 meV per atom in nine of ten, but about one magnetic run in fifty ended in another state."}, "notes": ["A learned potential took the relaxation's first steps, and DFT finished it. No distortion of lower symmetry was looked for, except any that an order of spins or orbitals brings, so the crystal may be unstable against one.", "The hull is built from a list of measured and predicted phases of these elements, in the same method. Most of those were relaxed by a learned potential and then loosely by DFT, which in a few left the potential's cell as it was.", "In our tests the cohesive energies of 22 transition metals missed by 0.4 eV per atom on average, and a compound carries its elements' errors in proportion.", "The states at the Fermi level are averaged over about 0.1 eV.", "A label such as Ru1 counts that element's sites, in the structure's order.", "The formation energy is relative to hcp Y (ferromagnetic in r²SCAN, unlike the real metal; the moments lower that metal by about 40 meV per Y atom), ferromagnetic fcc Ni and hcp Ru.", "Our list of phases has no other structure of this formula, so none was compared."], "caution": "Some of these results are doubtful; see the notes after them.", "structure": {"cell": {"a": 4.802, "c": 13.507}, "sites": [["Y", "8g", 0, 0.5, 0.1257], ["Ni", "2a", 0, 0, 0], ["Ru", "2b", 0, 0, 0.5], ["Ru", "4e", 0, 0, 0.25]], "relaxed_in": "r²SCAN", "before_relaxation": {"source": "a calculated one from the Alexandria database", "space_group": "I4/mmm", "cell": {"a": 4.836, "c": 13.57}, "sites": [["Y", "8g", 0, 0.5, 0.126], ["Ni", "2a", 0, 0, 0], ["Ru", "2b", 0, 0, 0.5], ["Ru", "4e", 0, 0, 0.2501]]}}, "values": {"formation_energy_eV_per_atom": -0.327, "energy_above_hull_meV_per_atom": 14, "cohesive_energy_eV_per_atom": 5.33, "band_gap_eV": 0.0, "states_at_fermi_level_per_eV_per_atom": 0.5, "unenhanced_sommerfeld_coefficient_mJ_per_K2_per_mol_of_atoms": 1.17, "density_g_per_cm3": 7.65, "volume_Å3_per_atom": 19.47, "magnetic_order": "ferromagnetic", "kind_of_order_is_decided_in_this_method": true, "net_moment_μB_per_formula_unit": 0.34, "dimensions_of_bonding": 3, "is_polar": false, "nearest_neighbours_Å": {"Y–Ru": 2.93, "Y–Ni": 2.94}, "neighbours": {"Y": "6 Ru (4 at 2.93 and 2 at 2.94 Å), 2 Ni at 2.94 Å and 6 Y (1 at 3.36 and 5 at 3.40 Å)", "Ni": "8 Y at 2.94 Å and 6 Ru (2 at 3.38 and 4 at 3.40 Å)", "Ru1": "8 Y at 2.94 Å, 2 Ru at 3.38 Å and 4 Ni at 3.40 Å", "Ru2": "8 Y at 2.93 Å, 1 Ni at 3.38 Å and 5 Ru (1 at 3.38 and 4 at 3.40 Å)"}, "lowest_mixture_of_other_formulas": [{"formula": "Y3Ru2", "space_group": "I4/mmm", "share_of_atoms": 0.417, "formation_energy_eV_per_atom": -0.331, "structure_is_by_analogy": true}, {"formula": "Y2NiRu", "space_group": "P4/mmm", "share_of_atoms": 0.333, "formation_energy_eV_per_atom": -0.353, "structure_is_from": "OQMD"}, {"formula": "Y2NiRu3", "space_group": "R-3m", "share_of_atoms": 0.25, "formation_energy_eV_per_atom": -0.343, "structure_is_from": "the Materials Project"}], "energy_above_that_mixture_meV_per_atom": 14}, "notes_on_the_results": {"notes": ["DFT often gives a metal weak moments that the real one lacks, so this one's may not be real."]}, "run_times": {"relaxation_and_ground_state": ["The learned potential PET-OMat, first guess at the structure, which DFT may not use (8 atoms): 10 s on 4 vCPUs (AMD EPYC).", "r²SCAN single point, 10 runs: from 5 s (8 atoms, 243 k-points, light settings) to 50 s (16 atoms, 128 k-points, spin-polarised, light settings) on 4 vCPUs (Intel Xeon), summing to 4.0 min.", "r²SCAN single point, 6 runs (spin-polarised): from 16 s (16 atoms, 128 k-points, light settings) to 95 s (32 atoms, 108 k-points, light settings) on 16 vCPUs (Intel Xeon), summing to 4.3 min.", "r²SCAN relaxation (8 atoms, 243 k-points, spin-polarised, 5 steps): 19 s on 16 vCPUs (Intel Xeon).", "r²SCAN single point with band energies (8 atoms, 576 k-points, bands at 153 k-points, spin-polarised): 16 s on 16 vCPUs (Intel Xeon).", "Together these used 95 vCPU-minutes."]}}